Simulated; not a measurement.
{"formula": "CsPbPuI6", "space_group": "P312", "property": "magnetic ordering temperature, exchange couplings and magnons", "method": {"name": "r²SCAN+U (U = 1 eV on Pu) fit to collinear orders' energies, with a classical Monte Carlo", "program": "The DFT code and UppASD 6.0.2", "known_error": "Our tests had too few crystals with such spins to give its error."}, "notes": ["These values belong to the calculated collinear order, which may well not be the real one, and another order would have others.", "The couplings are from the energies of collinear orders, with the relaxed crystal held. 10 runs were made, in cells of up to 36 atoms. The k-meshes have 6 to 12 points. The order's distortion, which is averaged out of the structure, is left out of these runs too. It lowers the calculated order, so the model can understate that order's stability and its ordering temperature.", "The remaining notes are on the crystal's structure and ground state.", "With spin–orbit coupling a gap in r²SCAN+U is usually too narrow, so it needn't be nearer the real one than the gap without.", "r²SCAN+U can choose the wrong magnetic order, or give one to a crystal that really has none."], "caution": "Some of these results are doubtful; see the notes after them.", "structure": {"cell": {"a": 8.205, "c": 8.458}, "sites": [["Cs", "1a", 0, 0, 0], ["Pb", "1d", "1/3", "2/3", 0.5], ["Pu", "1f", "2/3", "1/3", 0.5], ["I", "6l", 0.3761, 0.011, 0.7171]], "relaxed_in": "r²SCAN+U (U = 1 eV on Pu)", "starting_structure": "a calculated one from the Alexandria database"}, "values": {"curie_temperature_K": null}, "ground_state": {"method": "r²SCAN+U", "program": "dft", "energy_above_hull_meV_per_atom": 14, "magnetic_order": "ferromagnetic", "kind_of_order_is_decided_in_this_method": false}, "notes_on_the_results": {"notes": ["The fit is too poor for any of the figures below to be given as a value. Such a misfit comes from couplings of more than two spins, from orbitals that are filled differently in different orders, or from longer couplings than could be fitted.", "They are fitted to E = −Σ J e·e over pairs of unit vectors, so a positive J favours parallel spins. There are 2 couplings, out to 8.5 Å, which take in those of longer bonds. Of the couplings, 1 is too small to tell from none, and taken as none. The fit misses the energies by 0.00 meV per spin, where those energies span 0.01 meV per spin. The spins are Pu 5.0 μB, by the orders' net moments. Spin–orbit coupling is left out, and the functional describes the f moments of Pu badly, so what follows may be far from the truth.", "No coupling reaches 0.01 meV, so its spins are as good as free, and there are no values.", "The remaining notes are on the crystal's structure and ground state.", "The ground state's moments on plutonium are the spins alone, without the orbital moments that spin–orbit coupling brings. The real moments on plutonium, and their order, may be quite different, or they may vanish.", "The magnetic order is undecided, since the lowest states are too close to rank with confidence. The spins lie 8.2 Å or more apart and hardly couple, so they would be paramagnetic at all but the lowest temperatures.", "An order of the f orbitals strains the crystal by up to 0.3% and shifts atoms by up to 0.03 Å, which is averaged out in the structure that is given."]}, "run_times": {"this_property": ["r²SCAN+U single point, 6 runs (18 atoms, 12 k-points, spin-polarised): 4.5 to 11 min each on 4 vCPUs (Intel Xeon), summing to 45 min.", "r²SCAN+U single point, 4 runs (36 atoms, spin-polarised): from 2.5 min (9 k-points) to 5.3 min (6 k-points) on 16 vCPUs (Intel Xeon), summing to 17 min.", "Together these used 7.5 vCPU-hours."]}}